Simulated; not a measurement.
{"formula": "CeNpS3", "space_group": "Pnma", "property": "effective masses", "method": {"name": "r²SCAN without spin–orbit coupling or phonons, as the bare bands' conductivity masses, averaged over each edge's carriers at 300 K", "program": "The DFT code and BoltzTraP2 26.3.1", "known_error": "We have no test on magnets or on bands as narrow as its holes', whose masses depend strongly on the functional, and whose real carriers often hop as small polarons."}, "notes": ["A carrier's mass is the harmonic mean over directions.", "The distance to the next band is the least at one k-point, among the states within 0.1 eV of the edge.", "The masses are averaged over magnetic domains.", "The moments are held in their order, which a real crystal may have lost at 300 K. Another order, even of nearly the same energy, can halve or double a heavy mass.", "Values are capped at 50 mₑ. A heavier mass is only rough, and the interpolation's noise can make it far too light.", "In reality an actinide's 5f bands are much changed by spin–orbit coupling and by correlation, which are left out, so the figures for any edge that is made of them are only a rough guide.", "The remaining notes are on the crystal's structure and ground state.", "r²SCAN leaves the 4f electron of trivalent Ce at the Fermi level, which can make an insulator a metal. A partly filled 4f shell has several states in r²SCAN, and a calculation can end in one that is up to 0.1 eV per atom above the lowest.", "A partly filled 5f shell has several states in r²SCAN, and a calculation can end in one that is up to 0.1 eV per atom above the lowest, with another gap and another ranking of the magnetic orders.", "The ground state's moments on neptunium are the spins alone, without the orbital moments that spin–orbit coupling brings. The real moments on neptunium, and their order, may be quite different, or they may vanish.", "r²SCAN puts the filled 5f levels of neptunium too high and the empty ones too low, so the real gap may be much wider than r²SCAN's.", "r²SCAN can choose the wrong magnetic order, or give one to a crystal that really has none."], "caution": "Some of these results are doubtful; see the notes after them.", "structure": {"cell": {"a": 7.534, "b": 4.078, "c": 15.5}, "sites": [["Ce", "4c", 0.1388, 0.25, 0.2051], ["Np", "4c", 0.2644, 0.25, 0.9569], ["S", "4c", 0.0111, 0.25, 0.3932], ["S", "4c", 0.1499, 0.25, 0.7815], ["S", "4c", 0.3743, 0.25, 0.5651]], "relaxed_in": "r²SCAN", "starting_structure": "a calculated one from the Alexandria database"}, "values": {"electron_mass_mₑ": 0.86, "electron_masses_by_direction_mₑ": {"along c": 0.79, "along b": 0.8, "along a": 1.0}, "electron_density_of_states_mass_mₑ": 0.91, "effective_density_of_conduction_states_at_300_K_per_cm3": 2.2e+19, "distance_to_the_next_conduction_band_of_its_spin_eV": 0.21, "hole_mass_mₑ": "over 50", "hole_masses_by_direction_mₑ": {"along b": 44, "along c": "over 50", "along a": "over 50"}, "hole_density_of_states_mass_mₑ": 24, "effective_density_of_valence_states_at_300_K_per_cm3": 3e+21, "distance_to_the_next_valence_band_of_its_spin_eV": 0.0}, "ground_state": {"method": "r²SCAN", "program": "dft", "energy_above_hull_meV_per_atom": 5, "magnetic_order": "antiferromagnetic", "kind_of_order_is_decided_in_this_method": false}, "notes_on_the_results": {"notes": ["Holes: 43.8 mₑ along b, 60 along c and 72 along a, with a harmonic mean of 56. Their density-of-states mass, with all bands and valleys, is 24.5 mₑ. At the edge's own wavevector, the next band of its spin lies 0.03 eV lower. Among the states within 0.1 eV of the edge, that vertical distance falls to zero.", "The conduction band may be cerium's 4f, which r²SCAN misplaces.", "The magnetic cell is twice as large as the crystal's primitive cell. That folds the bands, so the next band can be the same one, brought from another wavevector.", "The remaining notes are on the crystal's structure and ground state.", "The magnetic order is undecided, since the lowest states are too close to rank with confidence.", "In its magnetic order, a distortion shifts atoms by up to 0.01 Å, which is averaged out in the structure that is given."]}, "run_times": {"this_property": ["r²SCAN single point with band energies, 9 runs (40 atoms, 48 k-points, spin-polarised): from 37 min (bands at 160 k-points) to 1.7 h (bands at 108 k-points) on 16 vCPUs, summing to 9.8 h.", "BoltzTraP2, band interpolation and Boltzmann transport (40 atoms, 44 bands, 372 irreducible k-points): 17 s on 4 vCPUs (Intel Xeon).", "Together these used 157 vCPU-hours."]}}